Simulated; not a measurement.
{"formula": "NiGa2Se4", "space_group": "P-3m1", "property": "phonon spectrum", "method": {"name": "harmonic phonons by finite displacements in r²SCAN+rVV10", "program": "The DFT code for the forces and phonopy 4.13 for the dynamical matrices, with our own scripts for the force constants, their interpolation and the sums", "known_error": "In our tests of r²SCAN on magnetic insulators, mostly with a U, the highest optical frequency at Γ, without any longitudinal shift, was typically 1% from the measured one and at worst 35% (17 crystals), and the entropy, which lacks the spins' part, up to 22% too low (4). Those tests had phonopy's usual interpolation, and not this one, which hasn't been tested against measurement. It's least sure for the softest sound waves, which it can make too stiff or too soft, and so for the displacements, above all in layers, chains or molecules."}, "notes": ["The force constants are from frozen waves at 8 distinct wavevectors, on a superlattice that is at least 7 Å across.", "In its magnetic state the force constants repeat in a cell 2 times the primitive one, in which modes are counted.", "The LO–TO splitting is from Born charges and ε∞ found by perturbation theory with PBEsol+U, on the crystal as relaxed in PBEsol+U, with a U of 6.2 eV on Ni, so the longitudinal modes and the highest frequency are less sure than the rest.", "The modes are counted in a larger cell than the crystal's primitive one, and each wave holds several of the crystal's own. So Γ, the zone's boundary and a wave that doubles the cell are here the larger cell's, and no frequency counts as the crystal's value at one of those.", "The sums over the modes are given whether or not the crystal survives to each temperature, and leave out anharmonicity, thermal expansion and the spins' part.", "An instability between the calculated wavevectors could be missed, as could a weak one to a uniform strain.", "The Debye temperature is that of a Debye spectrum with the same mean frequency, and can lie far from the usual one, which rests on the sound waves.", "Wavevectors q are in the reciprocal axes of the conventional cell.", "The remaining notes are on the crystal's structure and ground state.", "Without a U, the gap in r²SCAN+rVV10 of a compound with moments on an open d shell can be several times too narrow.", "r²SCAN+rVV10 can choose the wrong magnetic order, or give one to a crystal that really has none."], "caution": "Some of these results are doubtful; see the notes after them.", "values": {"has_imaginary_modes": false, "highest_frequency_cm-1": 316, "dispersion_in_the_larger_cell_cm-1": {"(ζ, 0, 0)": {"ζ = 0": [0, 0, 0, 36, 36, 45, 46, 77, 78, 80, 89, 90, 92, 111, 115, 122, 128, 133, 136, 146, 174, 182, 189, 201, 203, 204, 205, 206, 207, 207, 209, 215, 215, 217, 221, 230, 235, 240, 283, 288, 301, 316], "ζ = 1/4*": [51, 54, 63, 70, 77, 78, 82, 91, 95, 105, 107, 107, 111, 114, 121, 124, 134, 135, 141, 163, 165, 171, 188, 189, 190, 194, 205, 207, 210, 211, 212, 213, 215, 222, 229, 231, 232, 240, 280, 284, 287, 297], "ζ = 1/2": [75, 76, 78, 79, 80, 80, 84, 84, 90, 93, 108, 112, 115, 116, 125, 125, 134, 134, 175, 176, 182, 183, 189, 190, 201, 202, 202, 203, 204, 204, 213, 213, 217, 217, 230, 231, 234, 236, 283, 283, 288, 289]}, "(ζ, ζ, 0)": {"ζ = 0": [0, 0, 0, 36, 36, 45, 46, 77, 78, 80, 89, 90, 92, 111, 115, 122, 128, 133, 136, 146, 174, 182, 189, 201, 203, 204, 205, 207, 207, 207, 209, 215, 215, 217, 222, 230, 235, 238, 283, 288, 301, 316], "ζ = 1/3*": [59, 75, 75, 78, 84, 88, 89, 97, 98, 104, 107, 107, 116, 125, 129, 132, 138, 138, 149, 162, 163, 169, 186, 186, 188, 192, 207, 209, 210, 212, 214, 215, 217, 218, 225, 226, 232, 238, 279, 281, 285, 293], "ζ = 1/2": [75, 76, 78, 79, 80, 80, 84, 84, 90, 93, 108, 112, 115, 116, 125, 125, 134, 134, 175, 176, 182, 183, 189, 190, 201, 202, 202, 203, 204, 204, 213, 213, 217, 217, 230, 231, 234, 236, 283, 283, 288, 289]}, "(0, 0, ζ)": {"ζ = 0": [0, 0, 0, 36, 36, 45, 46, 77, 78, 80, 89, 90, 92, 111, 115, 122, 128, 133, 136, 147, 174, 182, 189, 201, 203, 204, 205, 206, 207, 207, 207, 209, 215, 216, 217, 223, 230, 235, 283, 288, 312, 316], "ζ = 1/4*": [9, 10, 19, 33, 34, 46, 47, 76, 79, 80, 88, 89, 92, 109, 116, 122, 128, 133, 136, 148, 173, 182, 189, 202, 203, 204, 205, 206, 207, 207, 207, 209, 215, 216, 217, 223, 230, 235, 283, 288, 313, 316], "ζ = 1/2": [14, 14, 28, 31, 31, 46, 48, 75, 79, 80, 84, 89, 93, 108, 116, 123, 128, 133, 136, 149, 173, 182, 188, 202, 203, 205, 205, 206, 207, 207, 207, 208, 215, 216, 217, 223, 231, 234, 283, 288, 313, 316]}}, "density_of_states": {"bin_width_cm-1": 20, "percent_of_modes": [0, 1, 3, 9, 12, 9, 9, 3, 5, 9, 19, 10, 1, 1, 8, 1]}, "mean_frequency_cm-1": 164, "mean_frequency_by_element_cm-1": {"Ni": 164, "Ga": 177, "Se": 157}, "debye_temperature_of_the_mean_frequency_K": 314, "widest_gap_cm-1": 33, "branch_groups": [{"branches": 38, "range_cm-1": [0, 244], "kinetic_energy_percent": {"Se": 59, "Ga": 26, "Ni": 16}}, {"branches": 4, "range_cm-1": [277, 316], "kinetic_energy_percent": {"Ga": 57, "Se": 43}}], "zero_point_energy_meV_per_atom": 30.4, "vibrational_free_energy_meV_per_atom": {"50 K": 30, "100 K": 26, "200 K": 6, "298 K": -24, "600 K": -161, "1000 K": -402}, "vibrational_entropy_J_per_K_mol_atoms": {"50 K": 3.8, "100 K": 11.9, "200 K": 25.3, "298 K": 34.4, "600 K": 51.3, "1000 K": 63.9}, "isochoric_heat_capacity_J_per_K_mol_atoms": {"50 K": 7.5, "100 K": 16.0, "200 K": 21.9, "298 K": 23.5, "600 K": 24.6, "1000 K": 24.8}, "isochoric_specific_heat_at_298_K_J_per_g_K": 0.32, "mean_on_site_force_constant_N_per_m": {"Ni": 103, "Ga": 156, "Se": 135}, "rms_displacement_along_one_axis_at_298_K_Å": {"Ni": 0.099, "Ga": 0.099, "Se": 0.095}, "rms_displacement_along_one_axis_at_0_K_Å": {"Ni": 0.046, "Ga": 0.043, "Se": 0.042}, "rms_displacement_by_axis_at_298_K_Å": {"Ni": {"c": 0.108, "perpendicular to c": 0.094}, "Ga": {"c": 0.099, "perpendicular to c": 0.1}, "Se": {"c": 0.098, "perpendicular to c": 0.093}}}, "structure": {"cell": {"a": 3.787, "c": 12.687}, "sites": [["Ni", "1a", 0, 0, 0], ["Ga", "2d", "1/3", "2/3", 0.2818], ["Se", "2d", "1/3", "2/3", 0.0977], ["Se", "2d", "1/3", "2/3", 0.6296]], "relaxed_in": "r²SCAN+rVV10", "starting_structure": "a calculated one, made by putting other elements into a structure from the Materials Project or the Crystallography Open Database and relaxing it with the learned potential PET-OMat"}, "ground_state": {"method": "r²SCAN+rVV10", "program": "dft", "energy_above_hull_meV_per_atom": 0, "magnetic_order": "antiferromagnetic"}, "notes_on_the_results": {"notes": ["For the interpolation, each force constant, apart from the dipoles' part, which is summed by Ewald's method, is shared among its pair's periodic images, with weights that fall as the seventh power of their distance, and the shares are then adjusted to meet Born and Huang's conditions of rotational invariance and zero stress. That leaves the modes at the superlattice's own wavevectors as they were calculated.", "At Γ the optical modes are at 36, 36, 45, 46, 77, 78, 80, 89, 90, 92, 111, 115, 122, 128, 133, 136, 146, 174, 182, 189, 201, 203, 204, 205, 206, 207, 207, 207, 209, 215, 216, 217, 223, 230, 235, 283, 288, 301 and 316 cm⁻¹. That is without the field of a longitudinal wave, which raises no mode above the highest.", "On the zone's boundary, where a wave doubles the cell, the lowest mode at each point is 14 cm⁻¹ at q = (0, 0, 1/2), 51 cm⁻¹ at q = (1/4, 0, 1/4), 51 cm⁻¹ at q = (0, 1/4, 1/4), 75 cm⁻¹ at q = (1/2, 0, 0) and 80 cm⁻¹ at q = (1/4, 1/4, 1/4). The softest has 62% of its kinetic energy on Se, 23% on Ga and 14% on Ni, and moves the atoms mostly perpendicular to c.", "The displacements are rough, since they rest on long waves that slide layers, chains or molecules past one another.", "The forces are those of its calculated antiferromagnetic order at 0 K.", "The dispersion's lines are in the reciprocal axes of the conventional cell, and run from Γ up to the wave that doubles the cell in which modes are counted, so each point also has the modes that are folded onto it. A point with * is interpolated, which is least sure for the lowest branches, and can make a real mode imaginary, or an imaginary one real. At ζ = 0 the longitudinal modes have their shift for that direction. On a superlattice under 10 Å across, a low mode with * can be off by half or more, as one was in our test of HfVGe. The moments make some equivalent directions unlike. Each line is only one of those, and its indices don't say which.", "The remaining notes are on the crystal's structure and ground state.", "A non-collinear magnetic order, of which none was calculated, is likely to be lower.", "In its magnetic order, a distortion shifts atoms by up to 0.05 Å, which is averaged out in the structure that is given."]}, "run_times": {"this_property": ["r²SCAN+rVV10 single point, 192 runs (spin-polarised): from 91 s (28 atoms, 120 k-points) to 7.7 min (56 atoms, 60 k-points) on 16 vCPUs (AMD EPYC), summing to 14 h.", "PBEsol+U single point, 2 runs (28 atoms, spin-polarised): 11 s (18 k-points) and 53 s (96 k-points) on 16 vCPUs (AMD EPYC).", "PBEsol+U relaxation, 2 runs (28 atoms, spin-polarised): 36 s (72 k-points, 2 steps) and 63 s (36 k-points, 8 steps) on 16 vCPUs (AMD EPYC).", "PBEsol+U single point with band energies, 3 runs (28 atoms, 72 k-points, spin-polarised): from 62 s (bands at 30 k-points) to 1.7 min (bands at 101 k-points) on 16 vCPUs (AMD EPYC), summing to 4.0 min.", "PBEsol+U DFPT permittivity and Born charges with their ground state (28 atoms, 72 k-points, further k-points of its own for the field's response, spin-polarised): 18 min on 16 vCPUs (AMD EPYC).", "phonopy, phonon spectrum and thermal properties from given force constants (14 atoms): 17 s on 4 vCPUs (Intel Xeon).", "phonopy, phonon spectrum and thermal properties from given force constants (14 atoms): 46 s on 1 vCPU (Intel Xeon).", "phonopy, phonon density of states from given force constants (14 atoms): 16 s on 1 vCPU (Intel Xeon).", "phonopy, phonon dispersion from given force constants (14 atoms): 1 s on 1 vCPU (Intel Xeon).", "Together these used 226 vCPU-hours."]}}